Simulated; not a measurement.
{"property": "core-level binding energies and their shifts (XPS)", "surface": "α-cristobalite SiO₂(101) with 4.9 single silanols per nm²", "species": "What this step leaves on the surface.", "step": "Ligand's substitution by a radical, on α-cristobalite SiO₂(101) with 4.9 single silanols per nm²: first HfCl₄ binds at O–H and loses Cl as HCl; and in this step the radical O replaces the grafted group's Cl, which leaves as a radical", "equation": "O–HfCl₃* + O → O–HfOCl₂* + Cl", "notation": "A star marks what is bound to the surface. The atoms before a grafted atom count the surface's hydrogens that its ligands have taken, and it may be bonded to more.", "molecules": ["HfCl₄, hafnium tetrachloride", "O, oxygen atom"], "structure_from": "r²SCAN+rVV10 in our DFT code relaxed it, after a search with a learned potential. In that functional the step's energy is +0.12 eV, where a negative one is downhill. That doesn't show that the step occurs, and the product may have lower forms.", "series": ["Core levels after a step on several surfaces: first HfCl₄ binds at X–H and loses Cl as HCl; and in this step the radical O replaces the grafted group's Cl, which leaves as a radical, changing the surface", "Core levels after a step on α-cristobalite SiO₂(101) with 4.9 single silanols per nm²: first MCl₄ binds at O–H and loses Cl as HCl; and in this step the radical O replaces the grafted group's Cl, which leaves as a radical, changing the central atom M", "Core levels after a step on α-cristobalite SiO₂(101) with 4.9 single silanols per nm²: first HfL₄ binds at O–H and loses L as HL; and in this step the radical O replaces the grafted group's L, which leaves as a radical, changing the ligand L", "Core levels after a step on α-cristobalite SiO₂(101) with 4.9 single silanols per nm²: first HfCl₄ binds at O–H and loses Cl as HCl; and in this step the radical R replaces the grafted group's Cl, which leaves as a radical, changing the radical R"], "slab": "The slab was cut from the bulk crystal, with two sheets of tetrahedra. Its lowest layers are held at the bulk's places, and their cut bonds are capped with H. Its top was annealed with the learned potential PET-MAD-S 1.6, and r²SCAN+rVV10 then chose among several forms. Here its cell has 65 O, 32 Si, 15 H, Hf and 2 Cl in all, on 1.63 nm², which makes 0.61 of the added species per nm².", "definition": "A binding energy is the energy that takes one electron out of that atom's core shell, with the other electrons relaxed and the nuclei held, as in the main line of an X-ray photoelectron spectrum (XPS). It counts from the clean face's vacuum level, with the substrate's own lines held where they are on the clean face, as spectra are aligned in practice. A measured spectrum counts from the sample's Fermi level, and so lies several eV lower, so it's the distances between the lines here, the substrate's included, that compare with one. A shift is this line less the other, so that a positive one is a higher binding energy. Its initial-state part is the change in the depth of the shell's Kohn–Sham level without a hole, and its final-state part is the rest, which is negative where the hole is better screened. Satellites, multiplets and vibrations are left out.", "method": "Plane-wave PAW DFT in VASP 6.6.1, in r²SCAN, HSE06 and PBEsol, all on that one structure, with a cutoff of 450 eV, real-space projectors, Gaussian smearing of 0.05 eV, the Γ point, and the Coulomb kernel cut off across the vacuum. The PAW files are O, Si_GW, H, Hf_sv_GW and Cl_GW. Each energy is the difference of two self-consistent total energies, with and without the hole (ΔSCF). The hole is spherical and has no spin, and the rest of the core is frozen. The runs are spin-polarised, with the total moment held at 1 μB. The electron leaves the slab. Our own classical correction turns the thin slab, with a hole in every cell, into a thick solid with one hole. It treats the hole as a charge in a layered dielectric (after Komsa and Pasquarello, Phys. Rev. Lett. 110, 095505, 2013), whose permittivity is the slab's own answer to a field in r²SCAN. With a hole the bands' fillings are held, with few or no empty bands, so VASP's warnings of too few bands and of their order are expected. The energy is minimised until a step gains under 3 meV, or for at most 21 steps (twice, if those still gain over 30), in PBEsol from the ground state's orbitals, and then in each other functional from the last one's. That aims at the state which grows out of the ground state, though where the hole pulls an empty level down, electrons can drift into it. Charges are Bader's, from critic2, and count the hole's own. They're only a rough guide to a shift, since a hole makes its atom's basin swell, and the border between two atoms of one element moves easily. So a species' gain of Bader electrons overstates what the hole draws from the slab, most of all where its atom is bonded to the surface. A bond here is a distance within about 0.4 Å of the sum of two covalent radii.", "scale": "The calculation gives only differences, so each functional is made to match one measured line of each element, which no shift depends on: Hf 4f7/2 at 14.2 eV from the Fermi level in hafnium (as given by the X-Ray Data Booklet), with HSE06 made to match r²SCAN on HfCl4 gas instead; Cl 2p3/2 at 207.39 eV in HCl gas (as given by Beach, 1985); O 1s at 539.9 eV in H2O gas (as given by Ozaki et al., 2016); Si 2p3/2 at 107.1 eV in SiH4 gas (our estimate from the 107.3 eV that Ozaki et al., 2016 give for Si 2p, which we take for the doublet's centre). ", "known_errors": "Our lab check was on OH, water and small molecules on oxides, half of them on TiO₂. r²SCAN missed 14 measured shifts between two lines of one element in one sample by 0.30 eV on average, or 11% of their mean size (HSE06 by 0.31 eV and PBEsol by 0.29 eV), and by 1.1 at most, and had the right sign in 14 of the 14 of 0.2 eV or more. It missed 4 distances between lines of unlike elements by 0.34 eV on average, or 0.16% (HSE06 by 0.26 eV and PBEsol by 0.53 eV), and by 0.5 at most. That met our own marks. It had no case like this one, with such a species on this sort of substrate, so these values' errors may be larger. A transition metal's own line in a compound is less sure: r²SCAN missed 6 measured shifts of Ti, Cr, Fe and Co between gases by 0.45 eV on average, or 18% (HSE06 by 0.30 eV). The scale of Hf is set in a metallic crystal, and carries over to other materials less well. On such scales r²SCAN's binding energies of gases were off from measurements by -0.1 to +0.1 eV for Sn, -1.2 to -0.3 eV for Ti, -1.1 to -0.3 eV for Cr, +0.3 to +0.4 eV for Fe and +0.2 to +0.9 eV for Co (at most 0.3%), and no other element was tested. A distance between such a line and another element's has that error too, and shifts between like compounds should be surer. On the molecules by which we chose the PAW files, r²SCAN's shifts differed on average from those of all-electron PySCF, whose whole core relaxes, by 0.04 eV for Hf (2%; 3 molecules; 0.25 eV in the final-state part alone), 0.09 eV for Cl (3%; 7 molecules; 0.03 eV in the final-state part alone), 0.03 eV for O (2%; 8 molecules; 0.05 eV in the final-state part alone) and 0.18 eV for Si (7%; 6 molecules; 0.11 eV in the final-state part alone). In tests on a few insulators and semiconductors, a line moved by 0.03 eV on average and 0.16 at most with the holes twice as far apart, at the same coverage (21 holes, in PBEsol); by 0.03 eV on average and 0.10 at most with a thicker slab (9 holes, in PBEsol); by 0.01 eV on average and 0.08 at most with a finer k-mesh (15 holes, in PBEsol); by 0.03 eV on average and 0.13 at most with a cutoff of 600 eV and exact projectors (9 holes, in r²SCAN). Between our thin slabs of one compound, the distance of the substrate's own lines from each other varies by up to about 0.4 eV (0.7 in SrTiO₃). No shift of a surface species from a free molecule was checked against measurements, and such a one also has the error of the face's vacuum level. The lines are for this coverage, and include the field of the species in the other cells. In three PBEsol tests outside metals, a quarter of the coverage moved a line by 0.14 to 0.37 eV, or 14 to 27% of the species' change to the vacuum level. A line also depends on its structure: bonds 0.02 Å shorter moved one molecule's Hf 4f by 0.22 eV.", "substrate": {"about": "Its own lines are of a hole on one atom near the clean slab's middle, which is only 4 Å under its outermost atoms, moved by their initial-state shifts to the mean of that element's atoms there.", "binding_energy_eV": {"Si 2p3/2": {"r²SCAN": 108.64, "HSE06": 108.69, "PBEsol": 108.4}, "O 1s": {"r²SCAN": 537.97, "HSE06": 537.95, "PBEsol": 537.94}}, "electronic_permittivity_in_the_slab's_middle_in_r²SCAN": 2.2, "change_of_the_vacuum_level_from_the_clean_face's_in_r²SCAN_eV": 0.29}, "lines": [{"line": "Hf 4f7/2", "atom": "Hf1", "which_is": "Hf in Cl2HfO, bonded to O and 2 Cl, and to 2 O of the surface", "atoms_like_it_with_itself": 1, "bond_lengths_ang": {"O": [1.97], "Cl": [2.34, 2.38], "surface O": [1.92, 2.29]}, "height_over_the_clean_face's_outermost_heavy_atom_ang": 1.2, "doubt": "Its energy was slow to settle, probably as electrons drifted into a level that the hole pulls down. So every functional's value may include some or all of that transfer, and a measured line may be split, or lie higher. ", "binding_energy_eV": {"r²SCAN": 23.09, "HSE06": 23.15, "PBEsol": 22.63}, "shifts": [{"from": "free HfCl4's Hf bonded to 4 Cl", "eV": {"r²SCAN": -1.18, "HSE06": -1.12, "PBEsol": -1.26}, "initial-state_part_in_r²SCAN_eV": -0.66, "final-state_part_in_r²SCAN_eV": -0.52}], "in_r²SCAN": {"bader_charge_without_and_with_the_hole_e": [2.49, 2.58], "species'_gain_of_bader_electrons_with_the_hole": 0.41, "correction_for_the_hole's_images_already_included_eV": 2.15}}, {"line": "Cl 2p3/2", "atom": "Cl2", "which_is": "Cl in Cl2HfO, bonded to Hf", "atoms_like_it_with_itself": 2, "bond_lengths_ang": {"Hf": [2.38]}, "hydrogen_bonds": ["accepted from O, 2.28 Å from the H"], "height_over_the_clean_face's_outermost_heavy_atom_ang": 2.0, "binding_energy_eV": {"r²SCAN": 205.05, "HSE06": 205.09, "PBEsol": 205.03}, "shifts": [{"from": "free HfCl4's Cl bonded to Hf", "eV": {"r²SCAN": -1.07, "HSE06": -1.06, "PBEsol": -1.11}, "initial-state_part_in_r²SCAN_eV": -0.49, "final-state_part_in_r²SCAN_eV": -0.58}], "in_r²SCAN": {"bader_charge_without_and_with_the_hole_e": [-0.65, 0.09], "species'_gain_of_bader_electrons_with_the_hole": 0.17, "range_of_the_like_atoms'_initial-state_shifts_from_this_one_eV": [0.0, 0.15], "correction_for_the_hole's_images_already_included_eV": 2.23}}, {"line": "O 1s", "atom": "O3", "which_is": "O in Cl2HfO, bonded to Hf", "atoms_like_it_with_itself": 1, "bond_lengths_ang": {"Hf": [1.97]}, "hydrogen_bonds": ["accepted from O, 1.72 Å from the H"], "height_over_the_clean_face's_outermost_heavy_atom_ang": 1.3, "doubt": "The atom has a moment, so its measured line is split by the hole's spin, and this is only about the mean of those parts.", "binding_energy_eV": {"r²SCAN": null, "HSE06": null, "PBEsol": null}}, {"line": "O 1s", "atom": "O4", "which_is": "surface O bonded to H and Si, and to Hf of the species", "atoms_like_it_with_itself": 1, "bond_lengths_ang": {"H": [0.97], "Si": [1.68], "species Hf": [2.29]}, "height_over_the_clean_face's_outermost_heavy_atom_ang": 0.0, "binding_energy_eV": {"r²SCAN": 539.93, "HSE06": 539.98, "PBEsol": 539.72}, "shifts": [{"from": "the substrate's own line", "eV": {"r²SCAN": 1.96, "HSE06": 2.03, "PBEsol": 1.78}, "initial-state_part_in_r²SCAN_eV": 1.87, "final-state_part_in_r²SCAN_eV": 0.09}], "in_r²SCAN": {"bader_charge_without_and_with_the_hole_e": [-1.42, -0.87], "correction_for_the_hole's_images_already_included_eV": 2.08}}, {"line": "O 1s", "atom": "O5", "which_is": "surface O bonded to Si, and to Hf of the species", "atoms_like_it_with_itself": 1, "bond_lengths_ang": {"Si": [1.62], "species Hf": [1.92]}, "height_over_the_clean_face's_outermost_heavy_atom_ang": -0.3, "binding_energy_eV": {"r²SCAN": 537.42, "HSE06": 537.4, "PBEsol": 537.41}, "shifts": [{"from": "the substrate's own line", "eV": {"r²SCAN": -0.56, "HSE06": -0.55, "PBEsol": -0.53}, "initial-state_part_in_r²SCAN_eV": 0.05, "final-state_part_in_r²SCAN_eV": -0.61}], "in_r²SCAN": {"bader_charge_without_and_with_the_hole_e": [-1.43, -0.82], "correction_for_the_hole's_images_already_included_eV": 2.07}}], "agreement_of_the_functionals": {"shifts_whose_sign_they_agree_on": 4, "shifts_whose_sign_they_disagree_on": 0, "their_mean_span": "0.12 eV, or 10% of the shifts' mean size"}, "clean_face's_top_atoms'_binding_energies_in_r²SCAN_eV": ["O bonded to H and Si, 0.3 Å deep: 538.52", "O bonded to 2 Si, 1.3 Å deep: 538.13", "O bonded to 2 Si, 1.9 Å deep: 538.04", "O bonded to 2 Si, 2.9 Å deep: 537.98"], "structure": {"about": "In Å, with z along the outward normal. The atoms with lines are numbered, and the rest of the species and the slab's nearest atoms follow.", "cell_ang": [[12.857, 0.0, 0.0], [-2.052, 12.692, 0.0], [0.0, 0.0, 21.0]], "atoms": ["Hf1 0.00 0.00 0.00", "Cl2 0.27 2.20 0.89", "O3 1.16 -1.59 0.13", "O4 1.96 0.39 -1.13", "O5 -1.21 -0.04 -1.50", "Cl -1.16 -1.12 1.69", "H 2.67 -0.16 -0.78", "Si -1.56 -0.64 -2.96", "Si 2.25 1.10 -2.63", "H 1.87 -2.84 -0.82", "H -1.19 3.27 -0.50", "O 0.87 1.87 -2.90", "O -1.08 0.46 -4.05", "O -0.72 -2.01 -3.12", "O 2.46 -0.08 -3.69", "O 3.51 2.07 -2.48", "O 2.49 -3.32 -1.41", "O -3.11 -1.01 -3.18", "O -1.88 3.60 -1.09", "Si -0.30 1.88 -4.03"]}, "run_times": ["the ground state of a slab in VASP, in PBEsol and then r²SCAN and then HSE06, with its answer to a field (115 atoms): 2,275 s on 16 vCPUs (AMD EPYC).", "a core hole of a slab in VASP, in PBEsol and then r²SCAN and then HSE06, 5 runs (115 atoms): 1,622 to 3,944 s each on 16 vCPUs (AMD EPYC, Intel Xeon).", "a core hole of a slab in VASP, in r²SCAN and then HSE06 (115 atoms): 4,437 s on 16 vCPUs (AMD EPYC)."]}